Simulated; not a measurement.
{"material": "amorphous SiO₂/largely crystalline HfO₂ with an oxide layer of 75% Li and 25% Pb", "family": "dipole layers between amorphous silica and largely crystalline hafnia", "design": {"dopant": "Li", "codopant": "Pb", "share": 25}, "added_cations_1e14_per_cm2": {"Li": 5.44, "Pb": 1.81}, "method": "Learned potentials made this structure. NEP89 quenched the two films, and PET-MAD relaxed them, and then, with every mass set to 25 u, melted the middle of the stack at 5000 K, held it at 3200 K for 4.5 ps, cooled it to 1400 K in 9 ps and then to 100 K, and relaxed it. r²SCAN at 500 eV (PAW, Γ point, dipole correction) then relaxed it for up to 12 steps, towards 0.12 eV/Å. Atoms tagged 0 stayed where the potentials put them, and those tagged 2 moved as one body. The undoped stacks' and crystalline oxides' values were calculated beforehand in the DFT code, with the same PAW files. A threshold shift is the vacuum step of a blank, which is the same stack with a layer of HfO₂, less this stack's.", "check_against_measurements": "This method missed its check: for six elements, differences between mean shifts were 0.32 V off, where 0.25 was allowed and predicting no change gives 0.44. That supports a large change's direction, and not its size. The other quantities are unchecked. No measured shift was compared for Li. No measured shift was compared for Pb.", "limits": "There is no silicon channel, gate metal or fixed charge, and the layer was put at the interface by hand. The potentials have no explicit long-range electrostatics. PET-MAD's energies favour large dipoles more than r²SCAN's do, so it probably exaggerates differences between layers. The slab's free faces can set its gap. The melt's height is fixed by an assumed volume for each oxide, which the added thickness mostly repeats.", "note": "This is one small glass. Its step scatters from glass to glass by 0.6 to 1.2 V, depending on the layer, so only the mean of many is a prediction. A state's shares are as the DFT code divides it among the atoms, and another division would give other shares.", "zero_of_the_shifts": "The blank only adds HfO₂ to HfO₂, which should shift nothing, yet its vacuum step lies 0.26 ± 0.05 V from that of the stack with no layer, for an unknown cause. So the zero of these shifts is unsure by about that much, and those from the blank were mostly more negative than the measured ones.", "threshold_shift_of_all_cells_V": {"mean": -0.996, "standard_error": 0.079, "cells": 126, "mean_from_the_stack_with_no_layer": -0.726}, "r2SCAN": {"vacuum_step_hafnia_less_silica_eV": 0.944, "slab_gap_eV": 3.235, "highest_filled_state_shares": {"Si": 0.0, "O": 0.95, "Hf": 0.04, "Li": 0.0, "Pb": 0.0}, "lowest_empty_state_shares": {"Si": 0.23, "O": 0.65, "Hf": 0.02, "Li": 0.02, "Pb": 0.09}, "threshold_shift_V": -2.488, "largest_force_left_eV_per_angstrom": 0.085, "dopants": {"Li": {"effective_coordination_number": 2.99, "oxygen_bond_angstrom": 1.936, "share_of_its_oxygens_on_Si": 0.38, "share_of_its_oxygens_on_Hf": 0.69}, "Pb": {"effective_coordination_number": 2.79, "oxygen_bond_angstrom": 2.296, "share_of_its_oxygens_on_Si": 0.5, "share_of_its_oxygens_on_Hf": 1.0}}, "Si_O_Si_bridges": 44, "oxygens_on_one_Si": 8, "O_O_bonds": 0}, "structure_from_the_learned_potentials": {"cell_angstrom": [10.5, 10.5, 28.0], "elements": "Si O Si Si Si O O O O Si O O Si O O O O O Si O O Si O O Si Si O Si O Si O O O O Si O O Si O Si O O O Si Si O Si Si Si O Si O O O Si O O O O O O O O Si O O O O O Si O O Hf O Hf O O O O O O Hf O O O Hf Hf O Hf O O Hf Hf Hf O O Hf O Hf O O Hf Hf Hf O Hf O O O Hf O O Hf Hf Hf O O O O O O Hf O O Hf O O O O O O O O O O Hf O O Hf Hf O O O O O Li O Li Li Li Pb Li Li O O Pb O", "tags": "0000100111000100000111001101100111011011100001101100001110011011110010002212121222122121222221112111211221222211221221211221112222211111121111111111111111111", "positions_angstrom": [[8.664, 9.329, 6.235], [10.185, 8.838, 6.174], [7.684, 6.596, 6.088], [7.259, 2.282, 8.514], [5.139, 8.701, 11.841], [2.057, 10.131, 6.156], [5.978, 1.662, 7.72], [10.274, 5.144, 12.396], [3.607, 8.227, 12.207], [2.792, 2.354, 9.128], [9.453, 3.037, 5.241], [3.985, 9.291, 7.631], [4.941, 5.082, 6.261], [10.41, 0.228, 9.389], [10.035, 4.465, 7.49], [1.264, 8.725, 8.22], [8.048, 9.364, 7.755], [1.68, 3.224, 8.287], [7.469, 8.053, 8.554], [9.49, 10.252, 15.246], [3.461, 7.455, 9.572], [9.703, 8.979, 11.997], [6.226, 5.941, 5.745], [8.746, 0.332, 5.625], [5.272, 4.406, 9.196], [2.67, 7.845, 10.946], [8.416, 2.32, 7.399], [9.361, 0.991, 10.402], [4.099, 3.29, 9.445], [5.539, 1.998, 6.174], [4.389, 0.881, 5.904], [7.871, 5.412, 11.502], [10.099, 8.351, 10.453], [7.956, 1.463, 9.748], [3.386, 0.126, 6.945], [2.196, 1.701, 10.508], [0.332, 5.213, 9.823], [2.026, 5.938, 6.109], [9.059, 10.448, 11.596], [6.078, 9.743, 14.533], [6.734, 3.68, 9.103], [6.88, 1.986, 5.252], [7.811, 8.13, 5.487], [4.512, 8.522, 8.932], [0.859, 4.606, 8.404], [10.147, 2.35, 10.947], [1.217, 2.458, 11.566], [1.22, 8.806, 6.598], [0.938, 5.255, 11.37], [1.867, 6.57, 11.506], [9.922, 4.499, 5.861], [8.8, 5.603, 5.466], [1.813, 5.718, 7.709], [5.887, 7.891, 8.414], [6.749, 6.374, 10.976], [1.878, 3.948, 11.462], [5.614, 9.716, 12.949], [4.932, 5.23, 7.865], [3.539, 5.602, 5.643], [4.654, 9.583, 15.382], [0.459, 9.084, 12.961], [0.9, 5.006, 5.345], [5.022, 9.326, 10.317], [0.65, 9.294, 9.589], [7.657, 7.52, 10.077], [5.501, 5.531, 10.324], [4.967, 3.49, 5.95], [1.839, 7.519, 5.855], [1.924, 9.249, 10.592], [8.409, 1.913, 5.827], [7.998, 6.759, 7.702], [3.024, 1.074, 8.189], [6.233, 5.278, 21.233], [7.345, 3.528, 20.943], [3.345, 8.139, 16.428], [10.066, 0.026, 20.745], [1.106, 1.985, 13.079], [7.676, 1.779, 22.757], [7.013, 8.779, 19.052], [4.867, 1.776, 22.709], [10.065, 3.521, 20.741], [3.569, 0.026, 22.332], [2.016, 6.762, 17.444], [2.097, 0.025, 20.94], [7.347, 0.031, 20.943], [8.385, 4.737, 16.333], [0.982, 1.776, 21.222], [7.082, 8.56, 15.03], [0.983, 8.776, 21.224], [2.425, 8.777, 22.754], [2.424, 1.778, 22.748], [8.821, 3.526, 22.33], [0.983, 5.274, 21.223], [7.65, 0.165, 18.729], [0.72, 8.893, 18.957], [0.756, 5.267, 19.139], [6.234, 8.78, 21.231], [6.968, 2.947, 16.38], [6.671, 6.914, 18.163], [1.686, 8.93, 15.454], [4.817, 0.029, 20.749], [0.078, 7.088, 18.389], [2.737, 5.014, 16.465], [8.82, 0.028, 22.332], [7.678, 5.277, 22.759], [0.558, 9.998, 16.843], [10.119, 1.777, 22.701], [4.868, 5.277, 22.707], [2.095, 7.026, 20.941], [6.231, 1.779, 21.232], [2.775, 9.877, 17.568], [8.952, 6.183, 15.009], [3.57, 7.025, 22.333], [3.567, 3.526, 22.332], [9.02, 8.235, 14.887], [10.064, 7.025, 20.741], [4.867, 8.776, 22.704], [9.313, 2.993, 15.207], [2.424, 5.276, 22.753], [6.806, 0.682, 14.525], [6.736, 0.196, 17.027], [8.823, 7.026, 22.332], [7.677, 8.782, 22.758], [1.036, 1.739, 19.091], [5.985, 3.638, 17.991], [4.786, 7.501, 17.731], [4.816, 7.026, 20.748], [10.119, 5.274, 22.698], [4.816, 3.526, 20.749], [2.096, 3.528, 20.936], [10.119, 8.771, 22.7], [2.305, 4.171, 14.672], [3.498, 6.478, 15.29], [10.036, 8.215, 16.717], [4.122, 3.918, 17.385], [0.821, 2.837, 14.995], [9.266, 0.634, 17.64], [7.345, 7.03, 20.948], [8.142, 1.267, 15.859], [0.115, 3.42, 18.637], [1.35, 1.167, 15.822], [6.568, 5.405, 16.72], [6.205, 5.283, 19.169], [0.969, 3.912, 16.818], [6.444, 1.833, 19.061], [8.969, 3.964, 11.636], [5.99, 7.347, 12.002], [2.056, 0.087, 19.121], [9.255, 6.468, 10.357], [2.941, 5.712, 13.705], [4.365, 0.829, 16.914], [3.641, 7.021, 19.236], [8.823, 6.036, 13.085], [8.802, 3.669, 18.005], [8.728, 8.001, 12.802], [2.191, 10.203, 13.7], [8.696, 6.375, 17.859]]}, "structure_after_r2SCAN": {"cell_angstrom": [10.5, 10.5, 28.0], "elements": "Si O Si Si Si O O O O Si O O Si O O O O O Si O O Si O O Si Si O Si O Si O O O O Si O O Si O Si O O O Si Si O Si Si Si O Si O O O Si O O O O O O O O Si O O O O O Si O O Hf O Hf O O O O O O Hf O O O Hf Hf O Hf O O Hf Hf Hf O O Hf O Hf O O Hf Hf Hf O Hf O O O Hf O O Hf Hf Hf O O O O O O Hf O O Hf O O O O O O O O O O Hf O O Hf Hf O O O O O Li O Li Li Li Pb Li Li O O Pb O", "tags": "0000100111000100000111001101100111011011100001101100001110011011110010002212121222122121222221112111211221222211221221211221112222211111121111111111111111111", "positions_angstrom": [[8.664, 9.329, 6.235], [10.185, 8.838, 6.174], [7.684, 6.596, 6.088], [7.259, 2.282, 8.514], [5.178, 8.888, 11.81], [2.057, 10.131, 6.156], [5.978, 1.662, 7.72], [10.279, 5.401, 12.328], [3.625, 8.482, 12.216], [2.812, 2.37, 9.125], [9.453, 3.037, 5.241], [3.985, 9.291, 7.631], [4.941, 5.082, 6.261], [10.437, 0.321, 9.298], [10.035, 4.465, 7.49], [1.264, 8.725, 8.22], [8.048, 9.364, 7.755], [1.68, 3.224, 8.287], [7.469, 8.053, 8.554], [9.625, 10.927, 15.076], [3.453, 7.515, 9.62], [9.665, 9.123, 11.956], [6.226, 5.941, 5.745], [8.746, 0.332, 5.625], [5.293, 4.423, 9.205], [2.69, 8.016, 10.978], [8.416, 2.32, 7.399], [9.439, 1.133, 10.336], [4.129, 3.292, 9.42], [5.539, 1.998, 6.174], [4.389, 0.881, 5.904], [7.796, 5.522, 11.718], [10.106, 8.472, 10.449], [7.977, 1.494, 9.734], [3.386, 0.126, 6.945], [2.234, 1.795, 10.54], [0.368, 5.326, 9.783], [2.026, 5.938, 6.109], [9.194, 10.643, 11.571], [6.249, 10.217, 14.37], [6.748, 3.7, 9.057], [6.88, 1.986, 5.252], [7.811, 8.13, 5.487], [4.512, 8.522, 8.932], [0.859, 4.606, 8.404], [10.214, 2.497, 10.837], [1.243, 2.647, 11.52], [1.22, 8.806, 6.598], [0.977, 5.425, 11.327], [1.895, 6.745, 11.541], [9.922, 4.499, 5.861], [8.8, 5.603, 5.466], [1.813, 5.718, 7.709], [5.887, 7.891, 8.414], [6.717, 6.434, 11.038], [1.918, 4.121, 11.36], [5.809, 9.948, 12.787], [4.932, 5.23, 7.865], [3.539, 5.602, 5.643], [4.796, 10.112, 15.168], [0.317, 9.21, 13.095], [0.9, 5.006, 5.345], [5.029, 9.419, 10.247], [0.651, 9.382, 9.56], [7.664, 7.5, 10.073], [5.528, 5.538, 10.334], [4.967, 3.49, 5.95], [1.839, 7.519, 5.855], [1.915, 9.388, 10.576], [8.409, 1.913, 5.827], [7.998, 6.759, 7.702], [3.024, 1.074, 8.189], [6.353, 6.029, 21.085], [7.465, 4.279, 20.795], [3.495, 8.81, 16.378], [10.186, 0.777, 20.597], [1.102, 2.34, 13.068], [7.795, 2.53, 22.609], [7.108, 9.504, 18.895], [4.986, 2.526, 22.561], [10.185, 4.272, 20.593], [3.689, 0.776, 22.184], [2.165, 7.47, 17.375], [2.216, 0.776, 20.792], [7.466, 0.781, 20.796], [8.578, 5.337, 16.215], [1.101, 2.526, 21.074], [7.319, 9.154, 14.971], [1.103, 9.526, 21.077], [2.544, 9.527, 22.607], [2.544, 2.529, 22.6], [8.941, 4.276, 22.182], [1.103, 6.025, 21.075], [7.695, 0.888, 18.575], [0.86, 9.637, 18.81], [0.898, 5.971, 18.996], [6.354, 9.53, 21.083], [7.106, 3.609, 16.194], [6.858, 7.601, 18.013], [1.756, 9.622, 15.47], [4.937, 0.779, 20.601], [0.205, 7.796, 18.307], [2.798, 5.7, 16.351], [8.94, 0.779, 22.184], [7.797, 6.027, 22.611], [0.679, 10.739, 16.909], [10.238, 2.527, 22.554], [4.987, 6.028, 22.56], [2.215, 7.776, 20.793], [6.35, 2.53, 21.084], [3.044, 10.6, 17.466], [9.27, 6.798, 14.987], [3.689, 7.775, 22.185], [3.687, 4.276, 22.184], [9.301, 8.856, 14.809], [10.184, 7.775, 20.593], [4.987, 9.526, 22.557], [9.395, 3.606, 14.967], [2.544, 6.026, 22.606], [6.892, 1.203, 14.288], [6.792, 0.9, 16.849], [8.943, 7.777, 22.185], [7.797, 9.533, 22.611], [1.176, 2.467, 18.912], [6.123, 4.357, 17.816], [4.948, 8.158, 17.591], [4.936, 7.777, 20.6], [10.239, 6.024, 22.55], [4.936, 4.277, 20.602], [2.216, 4.278, 20.789], [10.239, 9.522, 22.553], [2.43, 4.76, 14.563], [3.553, 7.145, 15.187], [10.116, 8.959, 16.676], [4.239, 4.651, 17.227], [0.928, 3.46, 14.912], [9.323, 1.311, 17.482], [7.465, 7.78, 20.8], [8.221, 1.862, 15.653], [0.213, 4.142, 18.526], [1.462, 1.885, 15.859], [6.78, 6.083, 16.569], [6.335, 5.995, 19.012], [0.941, 4.676, 16.643], [6.525, 2.572, 18.895], [8.882, 4.117, 12.216], [5.885, 7.454, 11.949], [2.577, 1.038, 19.011], [9.219, 6.476, 10.672], [3.152, 6.276, 13.63], [4.5, 1.537, 16.502], [3.779, 7.698, 19.105], [8.892, 6.445, 13.187], [8.882, 4.307, 17.911], [8.59, 8.242, 12.69], [2.109, 10.558, 13.588], [8.869, 7.037, 17.794]]}, "run_times": ["melt and quench of 2 cells with the learned potential PET-MAD, 64 runs (157 atoms): 3,296 to 5,521 s each on 4 vCPUs (AMD EPYC, Intel Xeon).", "r²SCAN relaxation, 126 runs (157 atoms): 100 to 691 s each on 16 vCPUs (AMD EPYC, Intel Xeon).", "HSE06 single point, 4 runs (157 atoms): 333 to 671 s each on 16 vCPUs (AMD EPYC, Intel Xeon)."]}